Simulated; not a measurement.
{"formula": "Zr6FeZn5", "space_group": "Immm", "property": "magnetocrystalline anisotropy and orbital moments", "method": {"name": "r²SCAN with spin–orbit coupling, in the projected form, by second variation, summed by tetrahedra", "program": "dft", "known_error": "On 20 ferromagnetic metals in our tests, given their measured structures and orders, it had the measured easy direction for 16 and the anisotropy constant within a factor of two for 10, but another order can reverse its sign. r²SCAN has no unique form for spins that can tilt. On 60 random magnets with small cells, in the DFT code but with smearing, older PAW data and coarser k-meshes, the spin–orbit part in its multicollinear form, which we trust less, differed from the projected form's by a median of 21%, and had the other sign for 6. In the projected form, second variation came within 10% of self-consistent runs for 56 of the 58 of those that had both."}, "notes": ["The anisotropy is for 0 K, and includes the dipolar energy. We haven't tested the orbital moments against measurements.", "An element's sites are numbered as they come in the structure.", "The remaining notes are on the crystal's structure and ground state.", "r²SCAN puts the magnetic metals Cr, Fe and Co too low in energy beside many of their compounds, so one that has been made can seem unstable, most of all where that element is among its competing phases.", "r²SCAN can give a metal moments that are too large, or that the real one lacks, and can choose the wrong order."], "structure": {"cell": {"a": 4.684, "b": 6.605, "c": 14.048}, "sites": [["Zr", "4g", 0, 0.2432, 0], ["Zr", "8l", 0, 0.2541, 0.3368], ["Fe", "2b", 0, 0.5, 0.5], ["Zn", "2c", 0.5, 0.5, 0], ["Zn", "4i", 0, 0, 0.1707], ["Zn", "4j", 0.5, 0, 0.3327]], "relaxed_in": "r²SCAN", "starting_structure": "a calculated one from the Alexandria database"}, "values": {"anisotropy_constant_MJ_per_m3": 0.063, "anisotropy_energy_meV_per_magnetic_atom": 0.085, "easy_axis": "b", "hard_axis": "a", "direction_is_clear_of_the_k_point_error": true, "orbital_moments_μB": {"spins along b": {"Zr1": -0.01, "Zr2": -0.006, "Fe": 0.034}, "spins along c": {"Zr1": -0.014, "Zr2": -0.003, "Fe": 0.035}}}, "ground_state": {"method": "r²SCAN", "program": "dft", "energy_above_hull_meV_per_atom": 35, "magnetic_order": "ferrimagnetic"}, "notes_on_the_results": {"notes": ["Spin–orbit coupling is added to the collinear state by second variation. In r²SCAN the spin moments within atomic spheres are Zr1 −0.22, Zr2 −0.10, Fe 1.95 μB.", "The easiest direction is b. Spins along c cost 0.085 meV per magnetic atom more, and along a, the hardest, 0.110. The barrier between the first two is K = 0.063 MJ/m³, to within about 0.006 from the k-points and how they are summed.", "In meV per magnetic atom, the energy along c less that along b is made of +0.082 from spin–orbit coupling in second variation with smearing, +0.005 from removing the smearing and −0.002 from the dipolar fields between the atoms (without a sample's shape). Half the change in each element's spin–orbit energy is Zr +0.034, Fe +0.046, Zn +0.001. That splits what two elements cause together equally between them, and would add up to the first part if second order were exact.", "Orbital moments are means over a site's atoms, projected on orthogonalised (Löwdin) atomic orbitals, in second variation, and positive where parallel to the atom's spin.", "The dipolar part is summed over the spin density of the run without spin–orbit coupling. It leaves out each atom's field on itself, taking an atom to be all the points that lie nearest to it.", "In its projected form, r²SCAN sees the spin density only along the direction that is being tested, so a tilt of the spins away from that direction has no exchange field.", "The finest k-mesh has 1,944 points. The directions' energies are summed on it by tetrahedra, which have no smearing but converge more slowly with the k-mesh. The density, the spin and orbital moments and the elements' shares have a Gaussian smearing of 0.1 eV. The PAW data and the cutoff, of 561 eV, are the defaults of the DFT code."]}, "run_times": {"this_property": ["r²SCAN single point (12 atoms, 243 k-points, spin-polarised): 32 s on 8 vCPUs (Intel Xeon).", "NumPy and SciPy, dipolar sum over the spin density: 6 s on 8 vCPUs (Intel Xeon).", "r²SCAN single point with force-theorem magnetic anisotropy, continued from the converged state (12 atoms, 243 k-points, 1,944-point k-mesh for the non-self-consistent bands, spin-polarised): 3.7 min on 8 vCPUs (Intel Xeon).", "Together these used 35 vCPU-minutes."]}}